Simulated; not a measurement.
{"material": "amorphous Zr₇₆La₁₆Hf₈ oxide", "nominal_atomic_percent": {"Hf": 2.74, "La": 5.48, "O": 65.75, "Zr": 26.03}, "how_its_cells_were_made": "The learned potential PET-MAD-S 1.6 cooled 6 melts of about 101 atoms (starting temperature 3600 to 4300 K) at 81 to 240 K/ps, with its pressure corrected to DFT's, to 45% of their starting temperature, and then to 300 K in a few ps. VASP, in r²SCAN+rVV10 without spin, then relaxed each glass's atoms and volume at 0 K. Springs kept the hot anions from pairing. So fast a quench leaves more disorder than a real glass has, and the composition may really crystallise or unmix.", "cell": "Number 5 of 6. One cell's values scatter about the glass's.", "atoms_in_the_cell": {"Hf": 3, "La": 6, "O": 67, "Zr": 26}, "structure": {"method": "A learned potential's quench, last relaxed in r²SCAN+rVV10 by our DFT code.", "cubic_cell_side_angstrom": 11.025, "positions_angstrom": {"Hf": [[2.65, 3.63, 0.65], [8.41, 4.11, 4.03], [1.08, 1.93, 3.81]], "La": [[4.41, 2.89, 9.08], [10.8, 2.13, 9.16], [6.66, 0.53, 7.07], [1.93, 6.92, 0.88], [10.79, 9.28, 9.35], [2.72, 6.41, 7.95]], "O": [[4.35, 2.74, 1.08], [3.3, 4.93, 2.13], [0.08, 0.8, 5.16], [9.12, 5.27, 2.36], [6.98, 7.08, 10.43], [4.12, 7.06, 5.85], [0.22, 0.32, 10.86], [6.23, 9.26, 0.34], [7.95, 8.26, 8.2], [9.42, 5.66, 7.74], [1.16, 3.84, 4.76], [2.88, 1.9, 4.83], [10.11, 2.96, 3.47], [10.42, 8.3, 7.22], [8.37, 10.72, 2.86], [9.66, 5.87, 4.93], [2.57, 9.44, 0.94], [6.2, 4.72, 0.86], [3.43, 4.95, 10.27], [1.32, 2.97, 2.03], [4.25, 4.7, 4.5], [6.18, 4.64, 9.11], [0.15, 8.3, 2.01], [2.15, 2.24, 10.24], [6.47, 2.19, 10.04], [4.34, 7.2, 0.89], [2.41, 0.66, 2.64], [0.59, 4.73, 0.06], [8.49, 2.06, 7.82], [9.68, 2.51, 0.61], [1.07, 7.18, 9.67], [0.98, 9.26, 4.62], [5.86, 8.12, 3.39], [9.03, 3.8, 5.98], [4.7, 7.32, 9.05], [3.52, 4.16, 7.25], [4.16, 1.33, 7.27], [8.63, 10.72, 5.82], [8.35, 7.9, 2.54], [7.6, 1.19, 1.01], [0.62, 5.67, 2.69], [6.11, 2.99, 6.86], [7.07, 5.71, 6.52], [5.21, 2.27, 3.78], [5.29, 0.01, 2.01], [0.0, 0.25, 2.6], [7.03, 8.09, 5.67], [2.53, 7.32, 3.4], [9.69, 7.2, 10.66], [1.46, 6.22, 5.76], [6.88, 10.65, 9.28], [6.64, 5.16, 3.8], [10.57, 0.04, 7.73], [4.22, 0.41, 10.08], [7.91, 2.08, 4.68], [6.15, 10.84, 4.53], [8.89, 4.12, 9.77], [1.98, 10.41, 9.19], [0.81, 4.91, 8.2], [2.32, 8.74, 7.14], [0.03, 2.76, 7.01], [3.48, 10.42, 5.61], [9.07, 9.87, 0.09], [9.43, 8.46, 4.79], [3.47, 9.53, 3.37], [5.17, 9.67, 7.67], [7.31, 3.16, 2.4]], "Zr": [[4.28, 3.07, 5.86], [6.98, 1.21, 3.1], [7.59, 9.29, 4.12], [9.5, 1.76, 6.04], [10.07, 7.01, 3.27], [2.35, 0.24, 10.89], [5.3, 5.96, 10.47], [8.71, 7.27, 6.62], [6.05, 0.33, 10.96], [2.29, 5.43, 4.04], [4.76, 8.85, 1.89], [7.67, 4.12, 7.79], [0.01, 4.7, 6.32], [1.38, 9.76, 2.69], [8.23, 8.13, 0.57], [10.55, 9.91, 5.98], [9.63, 0.45, 1.21], [10.62, 4.02, 1.76], [3.39, 10.45, 7.66], [6.28, 8.66, 9.1], [5.21, 4.03, 2.6], [5.86, 6.54, 5.08], [7.6, 3.3, 0.2], [4.04, 0.43, 3.9], [10.54, 5.71, 9.55], [2.83, 8.48, 5.18]]}}, "density": {"method": "The volume that VASP's r²SCAN+rVV10 gave after the learned potential's quench.", "known_error": "It was 4% from the measured density (root mean square) in 45 oxide glasses and dense films.", "g_per_cm3": 5.96}, "thermal_conductivity": {"method": "Calculated by the harmonic theory of Allen and Feldman, in r²SCAN+rVV10 without spin, by our plane-wave PAW DFT code. That relaxed the cell's atoms again at its volume, to 0.003 eV/Å, and found its force constants by perturbation theory, at 500 eV and Γ. They were interpolated to 4×4×4 wavevectors, with the long-ranged forces of the Born charges. A mode's diffusivity sums its couplings to the others by the heat flux, and we gave that sum's delta function a Gaussian's standard deviation of 1.1 meV, which is four spacings of the lower half of the modes. The modes have Bose–Einstein statistics, and the structure is frozen at every temperature. Anharmonicity, the long free paths of sound waves, any electrons' heat and a film's interfaces are left out.", "known_error": "It usually reads low, and it failed its check on films. For about 55 bulk oxide glasses at room temperature, it gave a median 0.8 of the measured value, and 0.65 to 1.1 for eight in ten. About a quarter of those were measured as diffusivities, which we multiplied by our own heat capacities. For 19 oxide and nitride films the median was 0.8 too, but that range was 0.5 to 1.6, and it predicted the changes between one laboratory's films no better than assuming none. In–Zn and In–Ga–Zn oxides read 0.45 to 0.75, and no oxide of Hf or Zr could be checked. Other temperatures are nearly unchecked, and the cold values can be much lower still, as Si₃N₄'s was at 100 K.", "at_300_k_w_per_m_k": 0.923, "along_x_y_and_z_at_300_k_w_per_m_k": [0.883, 1.0, 0.884], "by_temperature_w_per_m_k": {"100 K": 0.452, "150 K": 0.64, "200 K": 0.771, "250 K": 0.861, "300 K": 0.923, "400 K": 0.999, "500 K": 1.04, "600 K": 1.06}}, "dielectric_response": {"method": "Perturbation theory in r²SCAN+rVV10 by our DFT code, on a shifted 2×2×2 mesh, with the ions' part from the harmonic modes at Γ. One soft mode can dominate that part in a cell.", "known_error": "These weren't themselves checked against measurements. In 356 oxide cells both constants were a median 2% above those of a method in VASP, whose static constant erred by about 25% against measured oxides. That one was 1.6 to 1.8 times too high for five of nine films with much La or Zr, and only 0.4 to 0.6 of the four highest measured constants, those of Nb₂O₅, SrTa₂O₆, LaLuO₃ and a bismuth borate.", "electronic_dielectric_constant": 4.6, "static_dielectric_constant": 23.0, "mean_born_charges_e": {"Hf": 5.08, "La": 4.26, "O": -2.6, "Zr": 5.12}}, "notes_on_the_results": {"remarks": ["1 of the 6 melts showed Bragg peaks at first, and ended amorphous only when cooled again, faster."]}, "run_times": ["r²SCAN+rVV10 relaxation, perturbation theory with a field and Allen–Feldman sums in our DFT code (102 atoms): 611 s on 16 vCPUs (AMD EPYC)."]}